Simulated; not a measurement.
{"material": "amorphous In₄₉Sn₃₆Ga₁₅ oxide", "family": "amorphous oxide semiconductors", "design": {"base": "In", "second": "Sn", "second_percent": 36, "third": "Ga", "third_percent": 15, "fourth": null, "fourth_percent": 0}, "nominal_atomic_percent": {"Ga": 5.6, "In": 18.28, "O": 62.69, "Sn": 13.43}, "method": "One cell of this glass, which learned potentials quenched from the melt and DFT then relaxed. One cell's values scatter about the glass's. Springs kept the hot anions from pairing. So fast a quench leaves more disorder than a real glass has, and the composition may really crystallise or unmix. VASP then calculated the cells in r²SCAN+rVV10 at one k-point, without spin. A cell counts as relaxed if no force is over 0.15 eV/Å. A learned potential proposes how the ions follow a strain or a field, and directions in which it slides are pinned. That can leave one cell's modulus a fifth too high. The moduli are Voigt's averages, an upper bound. Neighbours are counted within 1.32 times the cation's usual distance to its three nearest anions, and their means are over the cations. The mean bond length averages each kind of bond's median. The formation energy is from the elements' crystals and molecules, whose runs had their own cutoff and k-meshes, with no correction. The electrons' responses are plain r²SCAN's. ε∞ is from our DFT code, by perturbation theory on a 3×3×3 mesh, with the cells as VASP had relaxed them. The ions' part of κ is VASP's, with Born charges from a finite field at one k-point. The spectrum is VASP's, of independent electrons on a 3×3×3 mesh, with the empty bands raised by HSE06's shift. Tauc's line is fitted where α is 30,000 to 200,000 per cm, and no gap is given where it ends well below the cells' lowest transitions. The index is at 633 nm, from our DFT code's ε∞, with that spectrum's dispersion.", "check_against_measurements": {"summary": "Against measurements on dense films and bulk glasses of oxides and oxynitrides, this method's mean error, and its root-mean-square error in a change, were: density 1% low and 5% (45 cases); Young's modulus 18% low and 21% (29 cases); index 1% high and 3% (34 cases); dielectric constant κ 3% low and 37% (76 cases); Tauc gap 13% low and 23% (31 cases, and 1 with no value). Over amorphous materials of all sorts, they were 1% high and 2% for 50 bond lengths, and 1% high and 13% for 53 coordination numbers. No formation energy or thermal conductivity was compared. Those cases had ε∞ from VASP's finite field at one k-point, so the index and κ with our DFT code's ε∞ haven't been compared with measurements.", "properties": {"density": {"bar": "met", "least_change_taken_as_resolved": "12%"}, "Young's modulus": {"bar": "missed, with an error in a change of 21% (23% among films), against a bar of 11% and 64% for predicting no change", "least_change_taken_as_resolved": "26%"}, "refractive index": {"bar": "missed, with an error in a change of 4.1% among films, against a bar of 3.5% and 19% for predicting no change", "least_change_taken_as_resolved": "7%"}, "dielectric constant κ": {"bar": "missed, with an error in a change of 37% (45% among films), against a bar of 15% and 90% for predicting no change", "least_change_taken_as_resolved": "57%"}, "mean bond length": {"bar": "missed, with an error in a change of 2.7% among films, against a bar of 2% and 22% for predicting no change", "least_change_taken_as_resolved": "4%"}, "mean coordination number": {"bar": "missed, with an error in a change of 13% (15% among films), against a bar of 10% and 69% for predicting no change", "least_change_taken_as_resolved": "17%"}}}, "atoms_in_the_cell": {"Ga": 5, "In": 19, "O": 64, "Sn": 14}, "density_g_per_cm3": 6.678, "youngs_modulus_gpa": 135.042, "mean_coordination": 5.842, "mean_bond_length_angstrom": 2.107, "formation_energy_ev_per_atom": -1.823, "static_dielectric_constant": 17.065, "refractive_index": 2.136, "bulk_modulus_gpa": 129.539, "shear_modulus_gpa": 50.911, "electronic_dielectric_constant": 4.326, "hse06_gap_between_levels_at_gamma_ev": 2.159, "failures": [], "structure_from_the_learned_potential": {"cubic_cell_side_angstrom": 10.927, "positions_angstrom": {"Ga": [[2.594, 1.824, 6.123], [8.675, 1.693, 8.328], [6.207, 3.156, 9.357], [1.063, 1.645, 10.27], [4.482, 2.565, 1.155]], "In": [[6.658, 0.935, 6.273], [7.529, 4.158, 6.226], [8.111, 6.197, 9.343], [5.888, 5.83, 0.843], [0.007, 3.699, 7.985], [7.549, 6.124, 3.548], [3.946, 9.974, 1.379], [10.088, 1.45, 5.561], [10.028, 0.452, 2.227], [9.846, 9.423, 7.227], [7.208, 7.618, 6.33], [3.878, 0.688, 9.261], [1.695, 9.986, 4.706], [6.691, 0.466, 0.562], [4.154, 7.508, 3.973], [7.053, 9.772, 3.819], [0.081, 5.89, 0.082], [2.046, 4.806, 5.652], [4.769, 4.059, 4.297]], "O": [[7.195, 4.33, 10.534], [0.122, 5.171, 5.125], [8.631, 3.785, 4.146], [0.2, 7.568, 6.822], [4.755, 4.009, 8.486], [3.25, 1.126, 1.372], [8.411, 6.061, 5.58], [8.705, 9.763, 2.506], [3.216, 6.374, 6.484], [9.633, 6.317, 3.216], [6.979, 5.51, 7.812], [3.5, 3.388, 5.84], [5.4, 7.916, 7.469], [2.427, 2.538, 9.357], [6.293, 2.7, 5.0], [4.34, 4.31, 0.353], [0.461, 1.781, 1.055], [3.525, 0.622, 7.158], [2.544, 1.043, 4.442], [7.838, 1.815, 9.982], [5.212, 1.895, 10.355], [0.867, 7.281, 9.569], [10.351, 2.173, 9.435], [3.246, 8.817, 5.472], [1.343, 3.898, 2.905], [2.658, 8.974, 8.223], [3.609, 6.307, 9.084], [0.187, 10.631, 5.957], [3.641, 3.336, 2.652], [8.847, 8.676, 5.425], [0.984, 10.638, 2.74], [4.976, 10.101, 10.463], [10.699, 2.039, 3.629], [3.183, 5.626, 3.992], [6.294, 7.105, 10.095], [7.715, 9.749, 10.639], [5.894, 10.125, 2.128], [0.626, 8.251, 4.038], [5.998, 1.909, 1.963], [4.254, 6.592, 1.894], [9.845, 4.419, 1.319], [5.708, 10.511, 8.108], [8.545, 1.854, 1.579], [8.025, 8.248, 8.194], [6.385, 4.545, 2.796], [9.748, 4.702, 9.501], [6.265, 7.754, 4.351], [1.601, 4.965, 7.989], [5.701, 5.359, 5.678], [10.648, 9.123, 0.822], [8.06, 0.847, 4.332], [8.619, 0.377, 7.073], [2.366, 8.867, 0.488], [1.762, 4.63, 0.17], [9.281, 7.004, 10.783], [0.924, 2.554, 6.436], [5.78, 10.216, 5.481], [3.039, 8.987, 2.983], [7.28, 7.211, 1.778], [6.889, 2.495, 7.714], [1.992, 0.132, 9.94], [1.163, 6.535, 1.825], [10.478, 10.049, 9.034], [9.253, 2.998, 6.939]], "Sn": [[10.229, 7.105, 5.036], [10.377, 4.335, 3.306], [4.277, 9.618, 6.9], [4.929, 5.839, 7.535], [6.355, 8.95, 9.309], [1.961, 7.092, 7.904], [1.099, 9.272, 9.911], [9.009, 3.218, 10.924], [1.204, 8.534, 2.118], [3.073, 4.418, 9.596], [8.655, 8.474, 0.98], [1.801, 1.825, 2.702], [2.745, 5.192, 1.968], [7.384, 2.501, 3.244]]}}, "structure_relaxed_by_dft": {"cubic_cell_side_angstrom": 10.906, "positions_angstrom": {"Ga": [[2.595, 1.825, 6.11], [8.653, 1.668, 8.318], [6.187, 3.159, 9.34], [1.054, 1.643, 10.243], [4.475, 2.559, 1.142]], "In": [[6.616, 0.929, 6.275], [7.522, 4.145, 6.219], [8.107, 6.186, 9.314], [5.872, 5.827, 0.832], [0.007, 3.693, 7.962], [7.52, 6.115, 3.546], [3.947, 9.94, 1.384], [10.06, 1.451, 5.546], [9.996, 0.46, 2.242], [9.819, 9.408, 7.209], [7.193, 7.606, 6.313], [3.863, 0.682, 9.247], [1.688, 9.967, 4.704], [6.683, 0.462, 0.553], [4.14, 7.489, 3.981], [7.044, 9.75, 3.815], [0.085, 5.88, 0.084], [2.034, 4.796, 5.646], [4.761, 4.053, 4.287]], "O": [[7.19, 4.318, 10.522], [0.109, 5.16, 5.124], [8.614, 3.771, 4.152], [0.207, 7.562, 6.804], [4.732, 3.996, 8.45], [3.236, 1.115, 1.364], [8.404, 6.051, 5.589], [8.694, 9.741, 2.507], [3.218, 6.363, 6.465], [9.606, 6.312, 3.201], [6.958, 5.474, 7.809], [3.506, 3.393, 5.836], [5.389, 7.897, 7.457], [2.421, 2.537, 9.326], [6.274, 2.683, 4.997], [4.354, 4.305, 0.327], [0.449, 1.78, 1.054], [3.535, 0.622, 7.142], [2.552, 1.042, 4.426], [7.817, 1.792, 9.978], [5.198, 1.883, 10.328], [0.862, 7.269, 9.547], [10.321, 2.166, 9.412], [3.226, 8.787, 5.475], [1.341, 3.894, 2.907], [2.668, 8.964, 8.21], [3.607, 6.308, 9.072], [0.188, 10.62, 5.956], [3.636, 3.337, 2.64], [8.823, 8.667, 5.395], [0.977, 10.622, 2.738], [4.965, 10.064, 10.433], [10.678, 2.044, 3.623], [3.161, 5.618, 3.992], [6.278, 7.077, 10.06], [7.708, 9.718, 10.615], [5.898, 10.087, 2.113], [0.614, 8.235, 4.027], [5.98, 1.89, 1.966], [4.248, 6.581, 1.898], [9.833, 4.41, 1.317], [5.724, 10.49, 8.084], [8.532, 1.87, 1.582], [8.019, 8.228, 8.177], [6.378, 4.523, 2.785], [9.731, 4.694, 9.473], [6.248, 7.746, 4.345], [1.598, 4.962, 7.981], [5.703, 5.368, 5.652], [10.629, 9.106, 0.814], [8.052, 0.843, 4.312], [8.587, 0.357, 7.049], [2.369, 8.839, 0.484], [1.765, 4.618, 0.177], [9.262, 6.986, 10.766], [0.924, 2.563, 6.41], [5.744, 10.194, 5.454], [3.034, 8.973, 2.989], [7.259, 7.2, 1.777], [6.875, 2.492, 7.702], [1.983, 0.127, 9.913], [1.165, 6.529, 1.827], [10.455, 10.049, 9.009], [9.234, 2.987, 6.925]], "Sn": [[10.206, 7.089, 5.024], [10.353, 4.327, 3.302], [4.27, 9.596, 6.886], [4.921, 5.826, 7.519], [6.344, 8.925, 9.291], [1.961, 7.087, 7.884], [1.084, 9.255, 9.9], [8.992, 3.208, 10.905], [1.204, 8.525, 2.112], [3.065, 4.417, 9.572], [8.642, 8.452, 0.986], [1.796, 1.82, 2.694], [2.737, 5.187, 1.973], [7.363, 2.496, 3.239]]}}, "run_times": ["r²SCAN response to a field in our DFT code, 4 runs (99 to 102 atoms): 27 to 30 s each on one H100."]}